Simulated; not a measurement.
{"formula": "Ba3SrMo2O9", "space_group": "P-3m1", "property": "electric field gradients and quadrupole couplings", "method": {"name": "r²SCAN+U (U = 2.7 eV on Mo)", "program": "dft", "known_error": "In our tests on 74 crystals, none a known magnet or with a U, 83 quadrupole couplings lay typically 10% from the measured ones, but small ones can be far off, and in four salts with nearly degenerate d orbitals Fe's Mössbauer splittings were mostly 1.6 to 3 times too large."}, "notes": ["The gradients are for atoms at rest. Vzz is the tensor's principal value of largest size. A coupling is the size of eQVzz/h, for the isotope's tabulated quadrupole moment Q (Stone, IAEA, INDC(NDS)-0833, 2021). A site's number counts its element's sites in the structure's order.", "The gradients are those of the magnetic state, whose order, uneven filling of the orbitals or slight distortion can give a site a gradient or an asymmetry that the structure's symmetry forbids. Where it makes a site's atoms differ, the largest is given. An NQR line leaves out the hyperfine field of that order, which would split it.", "The remaining notes are on the crystal's structure and ground state.", "The gap in r²SCAN+U may be too narrow, but a U on Mo or W can also open a gap in a crystal that is really a metal.", "r²SCAN+U can choose the wrong magnetic order, or give one to a crystal that really has none.", "A U can give moments to a compound with one d electron that really has none, as it does the metal SrVO₃, and VO₂, whose ions really pair."], "caution": "The crystal's structure or ground state is in some doubt; see the notes after the results.", "structure": {"cell": {"a": 5.96, "c": 7.452}, "sites": [["Ba", "1a", 0, 0, 0], ["Ba", "2d", "1/3", "2/3", 0.3006], ["Sr", "1b", 0, 0, 0.5], ["Mo", "2d", "1/3", "2/3", 0.8373], ["O", "3e", 0.5, 0, 0], ["O", "6i", 0.1787, 0.8213, 0.7034]], "relaxed_in": "r²SCAN+U (U = 2.7 eV on Mo)", "starting_structure": "a calculated one from the Alexandria database"}, "values": {"sites": {"Ba1": {"Vzz_1e21_V_per_m2": -1.65, "asymmetry": 0.0, "isotope": "137Ba", "quadrupole_coupling_size_MHz": 9.43, "highest_NQR_line_MHz": 4.72}, "Ba2": {"Vzz_1e21_V_per_m2": 0.97, "asymmetry": 0.0, "isotope": "137Ba", "quadrupole_coupling_size_MHz": 5.55, "highest_NQR_line_MHz": 2.78}, "Sr": {"Vzz_1e21_V_per_m2": -6.6, "asymmetry": 0.0, "isotope": "87Sr", "quadrupole_coupling_size_MHz": 48.6, "highest_NQR_line_MHz": 8.11}, "Mo": {"Vzz_1e21_V_per_m2": -14.3, "asymmetry": 0.0, "isotope": "95Mo", "quadrupole_coupling_size_MHz": 7.62, "highest_NQR_line_MHz": 2.29}, "O1": {"Vzz_1e21_V_per_m2": 3.6, "asymmetry": 0.4, "Vzz_axis": "towards a neighbouring Mo", "isotope": "17O", "quadrupole_coupling_size_MHz": 2.23, "highest_NQR_line_MHz": 0.65}, "O2": {"Vzz_1e21_V_per_m2": -1.94, "asymmetry": 0.38, "Vzz_axis": "at 84° to its shortest bond (to Mo)", "isotope": "17O", "quadrupole_coupling_size_MHz": 1.2, "highest_NQR_line_MHz": 0.351}}}, "ground_state": {"method": "r²SCAN+U", "program": "dft", "energy_above_hull_meV_per_atom": 35, "magnetic_order": "antiferromagnetic"}, "notes_on_the_results": {"notes": ["By Löwdin's projections, O1's p orbital along the axis of Vzz holds 1.62 electrons, and the two across it 1.69 each on average; O2's p orbital along the axis of Vzz holds 1.68 electrons, and the two across it 1.61 each on average. These counts move charge from anions to cations, so they compare only between sites with like neighbours, and to about 0.03 electron. In our tests an imbalance of under 0.2 electron followed the gradient poorly.", "The remaining notes are on the crystal's structure and ground state.", "Started from a learned potential's guess instead, DFT relaxes the crystal into another form, with space group C2 and 15.29 Å³ per atom, which is 13 meV per atom lower, and which the energy above the hull doesn't count.", "The electrons with a U may settle in several states, and this is the lowest that a search found in this cell."]}, "run_times": {"this_property": ["r²SCAN+U single point with electric field gradients (30 atoms, 144 k-points, spin-polarised): 27 s on 16 vCPUs (AMD EPYC).", "r²SCAN+U single point (30 atoms, 144 k-points, spin-polarised): 35 s on 16 vCPUs (AMD EPYC).", "Together these used 17 vCPU-minutes."]}}